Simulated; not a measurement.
{"subject": "Segregation of S in place of Si to the coincidence interface of B20 CoSi(001) with O-terminated α-quartz SiO2(0001)", "series": ["Guests in place of Si at the coincidence interface of B20 CoSi(001) with O-terminated α-quartz SiO2(0001), in which the guest changes", "S in place of Si at the interfaces of CoSi (B20), in which the other material or the faces that meet changes"], "method": "Plane-wave PAW r²SCAN, at a cutoff of 540 eV, with no spin–orbit coupling, zero-point energy or entropy. The periodic cell has 281 sites and one guest for every 1.54 nm² of the interface, 8.8 Å from its images. Its size is fixed, and its second interface, whose atoms are held, is 11.4 Å away across the CoSi. The learned potential PET-MAD proposed forms at the interface from 100 starts. r²SCAN relaxed 7 of those forms, mostly the likeliest to be lowest. The perfect crystal, in a cell of 128 sites, was searched likewise. Throughout, the perfect crystal included, the guest replaces one Si atom. It may prefer another sort of site, which isn't compared here. A guest beside a vacancy wasn't tried, and a large one may lie lower there. Nor was it tried on the sites of the SiO2 or inside that, where it may lie lower. Relaxations ran to 0.015 eV/Å, looser than the program's default, on 3 k-points with a Gaussian smearing of 0.25 eV. Each energy is a single point on 18 k-points, at a smearing of 0.15 eV, with a search for lower electronic states, extrapolated to no smearing. In those the program solves a few k-points and interpolates to the rest, which isn't its default, and the search's trials take a coarser mesh. The other cells' meshes are about as dense. The other methods are such single points on r²SCAN's lowest structures, scaled to their own volume of CoSi: PBEsol (510 eV, lengths × 1.0007) and RPBE (510 eV, lengths × 1.0174). Neighbours are an element's atoms up to 1.25 times as far as its nearest. A segregation energy is a form's energy less that of the guest's lowest form in the perfect crystal, so a negative one means that the interface binds it. Whether the guest would dissolve or precipitate isn't tested.", "known_errors": "In our tests on 6 cases at interfaces, twice the area moved the lowest segregation energy by 0.04 eV on average (8% of the mean size, and at most 0.11 eV), and the change in the work of separation by 0.07 eV on average (8% of the mean size, and at most 0.18 eV). Harder searches on other potentials found a form over 0.05 eV lower, in the bulk or at the interface, in none of 20 random cases, and on the faces in 4 of 20. None of those tests had a compound wire or SiO2. ", "lab_check": "Too few measurements could be compared to pass or fail our segregation energies at interfaces. Against the only one, a loosely measured enthalpy at Al's interface with Al₂O₃, r²SCAN bound the guest too weakly, by 57% of the measured size.", "clean_interface": {"method": "r²SCAN", "surface_cells_of_wire_and_partner": [8, 7], "angle_between_their_shortest_lattice_vectors_deg": 0.0, "wire_strain_percent": 0, "partner_principal_strains_percent": [2.9, 1.8], "wire_thickness_A": 11.4, "partner_thickness_A": 11.0, "wire_atoms_in_a_full_layer": 32, "wire_atoms_added_at_the_interface": 2, "wires_outer_layers": [{"atoms": 34, "spacing_from_the_partners_first_layer_A": 1.99}], "pairs_across_the_interface": {"Co-O": {"shortest_A": 1.89, "within_2.3_A": {"pairs_per_nm2": 2.6, "mean_A": 2.13}}, "Co-Si": {"shortest_A": 3.05}, "Si-O": {"shortest_A": 1.63, "within_2.12_A": {"pairs_per_nm2": 9.1, "mean_A": 1.69}}, "Si-Si": {"shortest_A": 2.9}}, "work_of_separation_J_m2": 4.88, "parted_face": "The faces keep the interface's own arrangement or number of atoms, so they aren't both perfect.", "work_of_adhesion_against_a_perfect_face_J_m2": 4.32, "work_of_parting_one_layer_within_the_wire_J_m2": 3.19, "bonds_that_the_partners_bare_face_formed_A": {"O-O": [1.45, 1.45, 1.46, 1.61]}, "partner": "Every layer of it has distorted, by 0.24 to 0.76 Å.", "doubts": ["Some of these results are doubtful; see the notes after them."], "found_by": "learned potentials' searches over translations and the number of the wire's formula units, with the lowest forms relaxed in r²SCAN. The orientation and termination were chosen, and the interface was kept sharp.", "antisites": "The clean interface already has Si on a site of the crystal's Co (0.2 Å from the plane) and Co on a site of the crystal's Si (1.7 Å from the plane). Sites here are named by their atoms in the clean cell. So a guest or vacancy in such an atom's place is really on the other sublattice, and its binding includes that antisite's removal, while the other element in its place restores the crystal's order.", "notes_on_the_results": {"doubts": ["It has an electronic state 2.21 eV a cell below the one in which it was relaxed."]}}, "doubts": ["Some of these results are doubtful; see the notes after them."], "in_the_perfect_crystal": [{"form": "in place of Si", "r²SCAN": {"site_without_the_guest": {"neighbours": "7 Co at a mean 2.35 Å and 6 Si at a mean 2.71 Å", "Voronoi_volume_A3": 10.6}, "guest_to_neighbours_A": {"Co": [2.23, 2.23, 2.23, 2.27, 2.38, 2.38, 2.38], "Si": [2.77, 2.78, 2.78, 2.81, 2.81, 2.81]}, "guest_Voronoi_volume_A3": 10.4, "largest_move_of_the_host_A": 0.08, "guest_Bader_charge_e": -0.69, "guest_Hirshfeld_moment_muB": 0.0}, "PBEsol": {"guest_Hirshfeld_moment_muB": 0.0}, "RPBE": {"guest_Hirshfeld_moment_muB": 0.0}}], "at_the_interface": [{"form": "in place of Si, 1.2 Å from the plane", "such_places_per_nm2": 0.65, "r²SCAN": {"site_without_the_guest": {"neighbours": "5 Co at a mean 2.32 Å, 1 O at a mean 2.46 Å and 3 Si at a mean 2.62 Å", "Voronoi_volume_A3": 13.6}, "guest_to_neighbours_A": {"Co": [2.15, 2.21, 2.22, 2.48, 2.57], "Si": [2.56, 2.87], "O": [2.82, 3.18]}, "guest_Voronoi_volume_A3": 15.8, "largest_move_of_the_host_A": 0.4, "guest_Bader_charge_e": -0.61, "guest_Hirshfeld_moment_muB": 0.0, "segregation_energy_eV": -2.27}, "PBEsol": {"guest_Hirshfeld_moment_muB": 0.01}, "RPBE": {"guest_Hirshfeld_moment_muB": 0.01}}, {"form": "in place of Si, 0.5 Å from the plane (the roomiest site)", "such_places_per_nm2": 0.65, "r²SCAN": {"site_without_the_guest": {"neighbours": "4 Co at a mean 2.31 Å and 3 Si at a mean 2.68 Å", "Voronoi_volume_A3": 15.7}, "guest_off_that_site_A": 1.01, "guest_to_neighbours_A": {"Co": [2.15, 2.22, 2.4], "Si": [2.84, 3.06, 3.25, 3.35, 3.37], "O": [2.91, 3.19, 3.41, 3.44, 3.59]}, "guest_Voronoi_volume_A3": 17.5, "largest_move_of_the_host_A": 0.57, "guest_Bader_charge_e": -0.66, "guest_Hirshfeld_moment_muB": 0.04, "segregation_energy_eV": -2.23}}, {"form": "in place of Si, 1.3 Å from the plane", "such_places_per_nm2": 0.65, "r²SCAN": {"site_without_the_guest": {"neighbours": "5 Co at a mean 2.31 Å, 3 Si at a mean 2.58 Å and 2 O at a mean 3.05 Å", "Voronoi_volume_A3": 14.1}, "guest_to_neighbours_A": {"Co": [2.15, 2.24, 2.32, 2.42], "Si": [2.57, 2.74, 2.81], "O": [2.87, 3.14]}, "guest_Voronoi_volume_A3": 15.4, "largest_move_of_the_host_A": 0.66, "guest_Bader_charge_e": -0.7, "guest_Hirshfeld_moment_muB": 0.04, "segregation_energy_eV": -2.21}}, {"form": "in place of Si, 1.0 Å from the plane", "such_places_per_nm2": 0.65, "r²SCAN": {"site_without_the_guest": {"neighbours": "1 O at a mean 1.87 Å, 5 Co at a mean 2.37 Å and 5 Si at a mean 2.75 Å", "Voronoi_volume_A3": 11.6}, "guest_off_that_site_A": 0.41, "guest_to_neighbours_A": {"Co": [2.09, 2.14, 2.29, 2.57], "Si": [2.73, 2.84, 3.0, 3.18, 3.36], "O": [2.81, 3.15]}, "guest_Voronoi_volume_A3": 15.7, "largest_move_of_the_host_A": 0.83, "guest_Bader_charge_e": -0.59, "guest_Hirshfeld_moment_muB": 0.0, "segregation_energy_eV": -1.82}}, {"form": "in place of Si, 0.7 Å from the plane", "such_places_per_nm2": 0.65, "r²SCAN": {"site_without_the_guest": {"neighbours": "6 Co at a mean 2.40 Å and 5 Si at a mean 2.90 Å", "Voronoi_volume_A3": 14.6}, "guest_off_that_site_A": 1.09, "guest_to_neighbours_A": {"Co": [2.2, 2.26, 2.29, 2.47], "Si": [2.93, 3.04, 3.26, 3.46, 3.55, 3.61, 3.63]}, "guest_Voronoi_volume_A3": 16.4, "largest_move_of_the_host_A": 0.64, "guest_Bader_charge_e": -0.71, "guest_Hirshfeld_moment_muB": 0.06, "segregation_energy_eV": -1.75}}, {"form": "in place of Si, 2.3 Å from the plane", "such_places_per_nm2": 0.65, "r²SCAN": {"site_without_the_guest": {"neighbours": "7 Co at a mean 2.34 Å and 5 Si at a mean 2.80 Å", "Voronoi_volume_A3": 10.8}, "guest_off_that_site_A": 0.99, "guest_to_neighbours_A": {"Co": [2.14, 2.18, 2.2, 2.21, 2.28, 2.44], "Si": [2.9, 3.23, 3.27, 3.32, 3.39, 3.4, 3.41, 3.55, 3.56]}, "guest_Voronoi_volume_A3": 12.2, "largest_move_of_the_host_A": 1.08, "guest_Bader_charge_e": -0.69, "guest_Hirshfeld_moment_muB": 0.01, "segregation_energy_eV": -1.31}}, {"form": "in place of Si, 3.2 Å from the plane (the tightest site)", "such_places_per_nm2": 0.65, "r²SCAN": {"site_without_the_guest": {"neighbours": "8 Co at a mean 2.32 Å and 3 Si at a mean 2.66 Å", "Voronoi_volume_A3": 9.9}, "guest_to_neighbours_A": {"Co": [2.16, 2.19, 2.2, 2.21, 2.23, 2.24, 2.33, 2.63], "Si": [2.67, 2.86, 2.91]}, "guest_Voronoi_volume_A3": 9.6, "largest_move_of_the_host_A": 0.37, "guest_Bader_charge_e": -0.77, "guest_Hirshfeld_moment_muB": 0.0, "segregation_energy_eV": -0.76}}], "lowest_form": {"segregation_energy_eV": {"r²SCAN": -2.27, "PBEsol": -1.58, "RPBE": -1.83}, "agreement": "The methods agree on the sign. In r²SCAN, PBEsol and RPBE the interface binds the guest. They span 0.69 eV, or 30% of the largest."}, "cohesion": {"method": "The cell is parted between its two materials by 13 Å of vacuum, with a dipole correction, and relaxed. The change in the work of separation is the guest's energy on the faces less that in its lowest form at the interface (Rice and Wang's measure), so a positive one strengthens it and a negative one embrittles it. This is ideal brittle parting, with no plasticity, and it matters only as far as the guest gathers there. r²SCAN relaxed 9 of the potential's forms on the faces. The two materials stay joined at the cell's second interface.", "lab_check": "This sort missed its lab check, of the sign of a guest's effect on adhesion. With the guest in the lowest form that counted on either face, r²SCAN (in some cases r²SCAN+rVV10) had the right sign in 12 of 13 cases where it lowers a measured adhesion, and in 6 of 11 where it raises one (3 of 11 before we found values on oxides' faces unsound, and stopped counting them). With the guest kept on the wire's face those were 9 of 13 and 9 of 11. Most of the measurements are loose, and a bare face can be far more reactive than a real one.", "doubts": ["The bare oxygen-rich face is far more reactive than a real one, and the lowest way of pairing its oxygens wasn't searched for.", "Some of these results are doubtful; see the notes after them."], "with_the_guest_on_the_face_of_the_wire": {"form": "in place of Si, 0.2 Å beneath the outermost plane of the face of CoSi", "r²SCAN": {"site_without_the_guest": {"neighbours": "3 Co at a mean 2.38 Å and 1 Si at a mean 2.42 Å"}, "guest_off_that_site_A": 0.33, "guest_to_neighbours_A": {"Si": [2.22], "Co": [2.23, 2.37, 2.42]}, "largest_move_of_the_host_A": 0.14, "guest_Bader_charge_e": -0.96, "guest_Hirshfeld_moment_muB": 0.03, "change_in_work_function_eV": -0.08, "segregation_energy_eV": -3.82}, "PBEsol": {"guest_Hirshfeld_moment_muB": 0.03}, "RPBE": {"guest_Hirshfeld_moment_muB": 0.03}, "change_in_work_of_separation_eV_per_guest": {"r²SCAN": -1.55, "PBEsol": -1.61, "RPBE": -1.6}, "at_this_coverage": {"r²SCAN": {"J_m2": -0.16, "percent_of_the_clean_work": -3.3}}, "agreement": "The methods agree on the sign. In r²SCAN, PBEsol and RPBE it lowers the work of this parting, which may not be the easiest. They span 0.06 eV, or 4% of the largest."}, "with_the_guest_on_the_face_of_the_other_material": "No value is given. That parting may be the easier one.", "notes_on_the_results": {"doubts": ["In r²SCAN, PBEsol and RPBE, on the faces, the cell without the guest is magnetic, and the guest can change its moments.", "The clean CoSi parts more easily within itself, so this isn't where the joint would break, and its own atoms may also gain by staying on the other face.", "So its faces are metastable, and the value of a guest that disturbs them is unsure by up to about 1.7 eV."]}}, "structure": {"about": "The lowest form at the interface, relaxed in r²SCAN, in Å, from the guest outwards. The interface is normal to z.", "cell": [[8.764, 0.0, 0.0], [-4.382, 17.529, 0.0], [0.449, 0.479, 22.386]], "atoms": "S 0.00 0.00 0.00; Co -1.96 -0.01 -0.89; Co -0.64 -2.12 0.06; Co 0.23 -0.91 -2.01; Co 1.36 2.00 -0.53; Si -0.61 1.36 -2.09; Co 2.47 -0.13 -0.69; O 1.12 1.14 2.32; Si 1.56 -2.32 -0.65; O -0.98 -2.30 1.96; Si 2.56 1.16 1.56; Co 1.50 1.19 -2.98; Si -0.21 3.52 0.35; Si -2.84 2.09 -0.61; Si -2.79 -2.27 -0.72; Si -2.02 -0.92 -2.96; O -0.51 3.12 1.93; Si -0.59 -3.07 -2.12; Si 0.20 2.22 3.07; Si 2.39 -0.93 -2.88; Co 0.16 3.47 -2.00; Si -4.06 -0.02 0.10; Co 3.67 2.02 -0.03; Si 0.01 -3.07 2.90; Si 0.16 -0.07 -4.29; O -0.79 1.37 4.00; Co -2.93 1.24 -2.96; Si 0.22 -4.37 0.15; O 1.17 -2.19 3.62; Co 3.68 -2.37 0.18; Si 3.69 1.24 -2.10; O -4.03 -1.02 1.51; O 3.43 0.71 2.88; O 0.92 -4.10 1.86; Co 1.55 -3.16 -2.96; Co -4.15 -0.99 -2.01; Co -1.87 -4.33 -0.81; Co -0.69 2.17 -4.23; O -3.01 0.01 3.76; Co -0.66 -2.22 -4.25; Co -2.02 4.34 -0.69; Si 2.61 -3.93 1.39; Si -2.04 3.48 -2.85; Si 2.34 3.44 -2.69; Co 2.49 4.27 -0.43; Co 2.43 -4.45 -0.76; Si -1.93 0.58 4.80; Co -2.86 -3.17 -2.98; O 1.12 3.20 3.97; Si 3.75 -3.12 -2.11; Si 4.44 -0.53 3.06; Co -1.97 -0.04 -5.15; Si -3.99 3.82 0.63; Si 2.34 -1.99 4.70; O 3.74 -1.70 3.92; Co 0.29 -5.29 -2.11; Co 2.42 -0.01 -5.16; Si 1.54 2.11 -5.08; O -0.67 -4.07 3.97; Co 0.36 5.71 -0.20; O -3.71 3.77 2.26; Co -4.18 3.43 -2.05; O -1.36 -0.71 5.60; Si 1.57 -2.28 -5.11; Co 3.64 2.19 -4.19; Si -4.21 -0.10 -4.28; O 1.97 -0.75 5.66; Si -0.69 5.59 -2.20; Si 0.19 4.31 -4.24; Co 3.70 -2.23 -4.24; Si -2.82 2.12 -5.07; Si 0.21 -4.45 -4.30; O 3.25 -4.49 2.78; Si -2.81 -2.29 -5.11; O 0.89 5.88 2.10; Si -1.96 -5.33 -2.85; Si 2.34 5.78 1.28; Si 4.75 -4.36 -0.11; Co -0.90 -6.39 -0.21; Si 2.29 3.27 5.08; Co 1.50 5.62 -2.87; Co 0.27 -0.94 -6.42; O 2.63 1.81 5.66; Si 2.41 -5.32 -2.92; O -2.56 1.62 5.86; Si -0.66 1.29 -6.53; Si 1.41 -6.63 -0.52; Si -1.90 -4.47 4.93; Si 2.20 0.56 6.57; O 2.52 -3.33 5.57; Co -2.91 5.65 -2.88; Si -1.99 6.69 -0.43; Co -1.97 4.36 -5.11; O -1.70 4.11 5.42; Co -1.92 -4.42 -5.20; O -2.20 -3.24 5.93; Co 2.43 4.35 -5.11; Si -1.91 -1.82 6.64; Co -4.06 5.89 -0.19; Co 2.46 -4.42 -5.17; Si -0.62 -3.09 -6.52; Co 0.26 3.42 -6.39; Si -4.39 4.76 3.33; Si -4.20 4.32 -4.22; Co 4.66 -5.34 -2.09; Co 2.48 6.95 -0.58; Si -2.34 -6.90 1.37; O 0.82 0.94 7.32; O -0.75 6.24 4.07; Si -2.19 3.05 6.55; Co 3.76 -6.57 0.16; Si 3.74 1.29 -6.47; Co 1.48 1.23 -7.39; Si -2.02 -0.90 -7.31; Si 0.24 7.01 3.07; Co -4.13 -0.95 -6.41; O -3.27 5.69 3.99; Si 4.59 -4.48 -4.30; Si -1.97 5.62 4.92; O 1.77 4.26 6.25; Si 2.40 -0.88 -7.35; Si 4.37 -5.53 3.30; O -5.12 3.87 4.45; Co -0.69 6.57 -4.20; Si -0.64 -7.54 -2.07; O -1.55 -7.18 2.79; Co -0.68 -6.59 -4.25; Si -5.12 5.62 -2.10; Co -2.88 1.28 -7.27; Co 0.23 7.78 -1.86; O 1.06 -7.11 3.53; O -0.80 -2.01 7.79; O -3.32 -1.32 7.27; Co 1.52 -3.13 -7.32; Si 3.76 -3.08 -6.50; O -0.99 2.85 7.63; O 4.99 -6.22 1.95; Co 1.49 -7.52 -2.96; Si 2.13 -4.50 6.61; O -1.51 -5.81 5.71; Si -2.03 3.46 -7.28; O -5.42 5.75 2.58; Co -4.15 3.43 -6.35; O -0.43 8.06 2.03; O 5.51 -4.75 4.09; Si 1.56 6.51 -4.99; Co 0.29 -5.34 -6.41; O 3.36 0.27 7.64; Si 2.37 3.51 -7.26; O 1.79 -5.87 5.81; Co -2.88 -3.14 -7.34; O 0.78 -4.10 7.42; Si 1.59 -6.65 -5.09; Si -0.13 8.52 0.45; Si -0.65 5.68 -6.41; Si 0.08 1.90 8.38; Si -2.01 7.87 -2.82; Si -0.18 -8.05 3.06; O 3.63 -6.67 4.15; Si 3.88 -7.48 -2.00; Co 3.73 -6.63 -4.21; Si -2.84 6.50 -5.03; Si 0.21 -0.07 -8.73; Si 2.15 -7.02 4.74; O -3.55 3.56 7.27; Si -2.81 -6.65 -5.10; O 1.33 7.81 3.93; Co -0.69 -2.21 -8.61; Co 2.43 -8.62 -0.80; Co -0.58 2.24 -8.69; Si 0.18 -3.08 8.51; Co -4.14 7.84 -1.91; Si 2.21 5.67 6.91; O 2.80 6.67 5.79; Si -2.01 -5.28 -7.37; Co 1.50 5.67 -7.20; O -2.26 6.52 6.22; Co -5.08 6.57 -4.18; Si 2.42 -5.25 -7.36; O -0.71 0.95 9.42; Co 3.61 2.16 -8.52; Si 4.53 -0.57 8.36; Co -1.93 0.16 -9.33; O 3.38 -4.64 7.61; Co 4.65 -5.34 -6.43; O 1.38 -2.28 9.22; Co -2.90 5.65 -7.26; Co 3.79 -2.13 -8.61; Si -4.17 0.01 -8.70; O 1.17 2.80 9.18; Si 0.21 4.41 -8.62; O -3.32 0.49 9.18; O -4.24 8.64 1.71; Si 2.49 8.05 5.02; Si 1.49 -2.18 -9.47; Si 0.22 -4.45 -8.81; Si -4.84 8.62 0.15; O 0.89 6.34 7.53; Si -2.05 -6.90 6.77; Si -0.61 -7.47 -6.49; Si -5.02 5.69 -6.42; Co 2.46 -0.05 -9.68; Si 1.51 2.40 -9.65; Co 5.94 -7.55 -2.97; Co 0.28 7.82 -6.34; Co 6.14 -8.18 -0.42; O 3.91 -1.63 9.39; O 2.23 -8.46 5.44; Co -1.93 -8.76 -5.11; O -0.72 -3.89 9.58; Si -2.13 0.82 10.19; Si -4.27 4.33 8.50; Co 2.45 -8.77 -5.13; Si -2.81 -2.02 -9.86; Co -1.94 4.50 -9.25; Si -6.38 7.87 -2.71; Si -4.19 8.67 -4.21; Si -4.17 4.27 -8.73; Si 3.76 -7.46 -6.50; Co 1.53 -7.48 -7.36; Co -1.97 -4.31 -9.50; Co 2.41 4.48 -9.33; O -0.89 -7.13 7.87; O 3.76 3.23 9.45; Co 2.43 -4.24 -9.50; O -4.90 8.49 4.29; Si -2.31 8.06 6.68; Co -0.67 6.56 -8.47; Si 4.56 -4.45 -8.70; Co -0.63 -6.59 -8.54; Si 4.56 -8.85 -4.20; Si 2.65 -2.21 10.24; Si -2.02 2.59 -10.36; Co -4.10 7.83 -6.37; Si -2.01 7.90 -7.28; Si 2.38 3.00 10.24; Si 4.48 -5.45 8.48; O -5.40 5.37 8.00; O -3.12 5.12 9.28; O 5.38 -6.33 7.46; Si 0.03 7.36 8.45; O 1.90 1.32 -11.00; O 1.77 -1.53 -11.01; Si -2.15 -4.04 10.31; O -1.02 8.27 7.63; O -2.41 -0.79 -11.04; O -2.45 2.24 10.91; O -0.79 6.41 9.46; Co 3.77 -6.61 -8.67; O 5.46 -4.40 9.26; Si 1.59 -6.46 -9.60; O -3.73 8.27 7.42; Si 1.62 6.62 -9.54; O 1.62 3.66 -11.03; Co -5.02 6.57 -8.49; Si 0.10 -8.22 8.54; O 1.41 -7.49 9.09; Si -2.00 5.72 10.25; O -2.87 -3.23 -11.10; O 2.97 -3.56 11.00; Si -2.83 6.62 -9.55; Co 5.90 -7.48 -7.31; O -1.31 4.50 11.13; O 3.76 -6.40 9.53; O 6.38 -8.31 6.03; O 1.04 8.43 9.10; Si -6.36 7.89 -7.24; Si 0.22 -8.84 -8.78; O -2.40 -5.67 -10.90; Si 2.49 -7.14 10.23; O 1.67 -6.10 11.19; Co -1.96 -8.73 -9.28; Co 2.44 -8.74 -9.44; O 1.42 6.73 -11.19; O -3.16 6.29 -11.14; Si 4.58 -8.91 -8.61; Si 5.68 -6.94 -10.00; Si 2.12 8.51 10.28; O -5.14 8.52 9.66; O 3.04 -8.37 11.10; O 6.32 -7.65 11.16"}, "notes_on_the_results": {"doubts": ["r²SCAN gives CoSi moments here that are probably that functional's error, and which have moved its values at such interfaces by up to about 30%. So the other methods are the better guide.", "In r²SCAN, PBEsol and RPBE, at the interface, the cell without the guest is magnetic, which may be an artefact."]}, "run_times": ["relaxations with the learned potential PET-MAD, which propose the guest's sites, 3 runs (128 to 281 atoms): 71 to 3,694 s each on 16 vCPUs (AMD EPYC).", "r²SCAN relaxation, 2 runs (128 atoms): 108 to 288 s each on 8 vCPUs (AMD EPYC).", "r²SCAN single point, with a search for lower electronic states, in the DFT code, 20 runs (128 to 281 atoms): 33 to 675 s each on one H200.", "r²SCAN single point, with a search for lower electronic states, in the DFT code (128 atoms): 460 s on 16 vCPUs (AMD EPYC).", "PBEsol stresses of the perfect crystal, for its lattice, in the DFT code (8 atoms): 11 s on 16 vCPUs (AMD EPYC).", "PBEsol single point, with a search for lower electronic states, in the DFT code (128 atoms): 365 s on 16 vCPUs (AMD EPYC).", "PBEsol single point, with a search for lower electronic states, in the DFT code, 5 runs (128 to 281 atoms): 22 to 124 s each on one H200.", "RPBE stresses of the perfect crystal, for its lattice, in the DFT code (8 atoms): 11 s on 16 vCPUs (AMD EPYC).", "RPBE single point, with a search for lower electronic states, in the DFT code (128 atoms): 405 s on 16 vCPUs (Intel Xeon).", "RPBE single point, with a search for lower electronic states, in the DFT code (128 atoms): 27 s on one H100.", "r²SCAN relaxation, 25 runs (281 atoms): 22 to 452 s each on one H200.", "r²SCAN relaxation, 10 runs (281 atoms): 393 to 951 s each on 16 vCPUs (AMD EPYC).", "r²SCAN relaxation, in which at least one calculation stopped for want of memory: 3,009 s on 16 vCPUs (AMD EPYC).", "r²SCAN single point, with a search for lower electronic states, in the DFT code (281 atoms): 114 s on one H100.", "PBEsol single point, with a search for lower electronic states, in the DFT code (281 atoms): 80 s on one H100.", "RPBE single point, with a search for lower electronic states, in the DFT code, 5 runs (281 atoms): 33 to 123 s each on one H200."]}